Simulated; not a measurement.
{"formula": "Sr2ZnSn2OS6", "space_group": "P-42_1m", "property": "relaxed structure and ground state", "method": {"name": "HSEsol", "program": "dft", "in_general": "The crystal is relaxed with density functional theory in a plane-wave PAW code, using HSEsol, a hybrid of PBEsol with a quarter of exact exchange at short range, with spin. DFT starts from a learned potential's guess (PET-MAD or PET-OMat) where that lies near the starting structure, and from the starting structure too where the guess goes far. A few collinear magnetic orders are tried wherever a moment survives, and the relaxation keeps the starting symmetry unless such an order lowers it. All this is at 0 K, for perfectly ordered crystals, without zero-point energy, spin–orbit coupling, a Hubbard U or long-range dispersion forces. Here r²SCAN relaxes each crystal first and searches its magnetic orders. HSEsol then relaxes it again on a coarser k-mesh, and its energy is corrected to the usual mesh by the change that r²SCAN shows between the two. In HSE06, where we tested it, that leaves an error of about 2 meV per atom in an insulator, and up to 20 in a metal. Where both functionals give a crystal no moments and a gap of over 0.15 eV, and r²SCAN shows that the coarser mesh displaces its structure, that is corrected in the same way.", "caveats": ["HSEsol keeps HSE06's screening length, which HSE06's authors chose partly by its agreement with 13 solids' measured band gaps, and this crystal may have been among them."]}, "values": {"volume_Å3_per_atom": 24.19, "density_g_per_cm3": 3.93, "formation_energy_eV_per_atom": -1.356, "band_gap_eV": 3.14, "least_direct_gap_eV": 3.16, "magnetic_order": "none"}, "structure": {"cell": {"a": 9.613, "c": 6.283}, "sites": [["Sr", "4e", 0.1563, 0.6563, 0.4905], ["Zn", "2a", 0, 0, 0], ["Sn", "4e", 0.3666, 0.8666, 0.9297], ["O", "2c", 0, 0.5, 0.2101], ["S", "4e", 0.3662, 0.8662, 0.2988], ["S", "8f", 0.0634, 0.1634, 0.2522]], "relaxed_in": "HSEsol", "starting_structure": "a measured one from the Crystallography Open Database", "before_relaxation": {"space_group": "P-42_1m", "cell": {"a": 9.664, "c": 6.33}, "sites": [["Sr", "4e", 0.1571, 0.6571, 0.4916], ["Zn", "2a", 0, 0, 0], ["Sn", "4e", 0.3664, 0.8664, 0.9294], ["O", "2c", 0, 0.5, 0.2106], ["S", "4e", 0.366, 0.866, 0.296], ["S", "8f", 0.0637, 0.1642, 0.2521]]}}, "measured": ["The calculation began from the structure of COD 1566786 (Cheng et al., Chemical Science, 2022, doi:10.1039/D2SC00099G)."], "notes_on_the_results": {"notes": ["Relaxed Sr₂ZnSn₂OS₆: space group P-42_1m, 24 atoms in the primitive cell, 24.19 Å³ per atom, 3.93 g/cm³", "Neighbours: Sr has 1 O at 2.76 Å and 7 S at 3.09 to 3.14 Å. Zn has 4 S at 2.31 Å [ZnS₄ tetrahedron, angles 94 to 118°]. Sn has 1 O at 2.02 Å and 3 S (1 at 2.32 and 2 at 2.36 Å) [SnOS₃ tetrahedron, angles 98 to 119°]. O has 2 Sn at 2.02 Å (128° apart) and 2 Sr at 2.76 Å. S1 has 1 Sn at 2.32 Å and 3 Sr (2 at 3.09 and 1 at 3.10 Å). S2 has 1 Zn at 2.31 Å, 1 Sn at 2.36 Å (Zn–S–Sn 108°) and 2 Sr at 3.12 and 3.14 Å. The shortest Sn–Sn distance is 3.63 Å, Zn–Sn 3.78 Å and Sr–Sn 3.84 Å.", "Formation energy: −1.356 eV per atom, from fcc Sr (space group Fm-3m, ferromagnetic in the lowest state that our search found in HSEsol, unlike the real metal), hcp Zn (space group P6_3/mmc), grey Sn (space group Fd-3m), O₂ molecules and orthorhombic S₈ (space group Fddd).", "Magnetism: no moments.", "r²SCAN had relaxed the crystal to 24.97 Å³ per atom.", "Band gap (HSEsol): 3.14 eV, indirect, from M to Γ. The least direct gap is 3.16 eV, at Γ. On this structure r²SCAN's gap is 2.60 eV, and its least direct gap is 2.63 eV."]}, "run_times": {"this_calculation": ["The learned potential PET-MAD, first guess at the structure, which DFT may not use (24 atoms): 14 s on 4 vCPUs (AMD EPYC).", "r²SCAN single point, 4 runs (24 atoms): from 11 s (8 k-points) to 39 s (72 k-points) on 4 vCPUs (AMD EPYC), summing to 1.8 min.", "r²SCAN relaxation (24 atoms, 16 k-points, 5 steps): 39 s on 4 vCPUs (Intel Xeon).", "HSEsol relaxation (24 atoms, 8 k-points, 6 steps): 5.5 min on 16 vCPUs (AMD EPYC).", "r²SCAN single point with band energies (24 atoms, 16 k-points, bands at 37 k-points): 14 s on 16 vCPUs (AMD EPYC).", "r²SCAN single point with band energies (24 atoms, 16 k-points, bands at 13 k-points): 23 s on 4 vCPUs (AMD EPYC).", "HSEsol single point (24 atoms, 16 k-points): 98 s on 16 vCPUs (AMD EPYC).", "Together these used 2.2 vCPU-hours."]}}